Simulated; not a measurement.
{"formula": "Zn4SeS3", "space_group": "R3m", "property": "point defect", "of": {"defect": "S vacancy", "site": ["S", "3a", 0, 0, 0.558]}, "method": {"name": "DD-RSH-CAM supercell at one k-point, with the atoms held where r²SCAN left them after a search in PBEsol, and corrected for its size", "program": "VASP 6.6.1, with our DFT code for the band gap and the permittivities, and pydefect 0.10.1 for the correction", "known_error": "Seven anion vacancies' levels were 0.2 eV from measured ones on average."}, "notes": ["Charges from +2 to −2 were calculated, in a supercell of 56 atoms whose images lie 10.2 Å apart. There, at one mean-value k-point, away from Γ, VASP relaxed 15 defect structures with PBEsol, and then, with r²SCAN, the best at each charge that the defect held. A relaxation stops, often at its first step in the second functional, once it is predicted to gain under 4 meV more in the first or 8 meV in the second, and that gain is counted. One that runs out of steps may have up to 50 meV left. The size correction (after Kumagai and Oba) uses a static permittivity of 8.8. Of three sites it is on the one that is lowest at a charge of +2, by 0.06 and 0.07 eV in PBEsol. Its other charges were started only there, and on another site its levels may differ.", "The remaining notes are on the crystal's structure and ground state.", "The gap in r²SCAN is typically 20 to 30% too narrow, by our tests."], "caution": "Some of these results are doubtful; see the notes after them.", "structure": {"cell": {"a": 3.859, "c": 37.837}, "sites": [["Zn", "3a", 0, 0, 0], ["Zn", "3a", 0, 0, 0.2445], ["Zn", "3a", 0, 0, 0.4963], ["Zn", "3a", 0, 0, 0.748], ["Se", "3a", 0, 0, 0.3092], ["S", "3a", 0, 0, 0.0615], ["S", "3a", 0, 0, 0.558], ["S", "3a", 0, 0, 0.8097]], "relaxed_in": "r²SCAN", "starting_structure": "a calculated one from the Alexandria database"}, "values": {"host_band_gap_eV": 3.34, "stable_charges": [2, 0, -1, -2], "further_charges_may_be_stable": true, "transition_levels": [{"charges": "+2/0", "above_valence_band_eV": 1.58, "below_conduction_band_eV": 1.76}, {"charges": "0/-1", "above_valence_band_eV": 2.95, "below_conduction_band_eV": 0.39}, {"charges": "-1/-2", "above_valence_band_eV": 3.11, "below_conduction_band_eV": 0.23}]}, "ground_state": {"method": "r²SCAN", "program": "our DFT code", "energy_above_hull_meV_per_atom": 10, "magnetic_order": "none"}, "notes_on_the_results": {"notes": ["VASP then ran DD-RSH-CAM on five of the defect's structures and on the perfect cell, with the atoms held. Those are the states that were stable in r²SCAN or might become so, and the hybrid hasn't tested any other charge. The valence-band top is the perfect cell's highest level, moved by r²SCAN's step from its k-point to the true top, and the gap of 3.3 eV is DD-RSH-CAM's by our DFT code. DD-RSH-CAM's share of exact exchange falls from 100% at short range to 18% at long range, which is the inverse of the crystal's electronic permittivity, and is half way between at 0.4 Å.", "As the Fermi level rises through the gap, the defect's charge goes from +2 to 0, then −1, then −2. (+2/0) lies 1.58 eV above the valence-band top and 1.76 eV below the conduction-band bottom. It takes more than one electron at once (negative U), and there the charge +1 lies 0.42 eV higher. (0/−1) lies 2.95 eV above the valence-band top and 0.39 eV below the conduction-band bottom. (−1/−2) lies 3.11 eV above the valence-band top and 0.23 eV below the conduction-band bottom.", "Counting from the valence-band top, the study from r²SCAN's energies, in HSE06's gap of 2.7 eV, has (+2/0) at 1.21 eV; (0/−2) at 2.33 eV. That puts (+2/0) 1.51 eV and (0/−2) 0.38 eV below HSE06's conduction-band bottom.", "At a charge of +2, its 4 nearest Zn (at first 2.35 Å away) move about 0.6 Å outwards. At a charge of 0, its 4 nearest Zn (at first 2.35 Å away) move by up to 0.6 Å outwards and 0.5 Å inwards. At a charge of −1, with one unpaired electron and 62% of the atoms' spin on four Zn, its 4 nearest Zn (at first 2.35 Å away) move about 0.45 Å inwards. At a charge of −2, its 4 nearest Zn (at first 2.35 Å away) move about 0.45 Å inwards.", "That near the conduction-band bottom, and at so high a charge, (−1/−2) may not lie in the gap at all, given the error of the correction for the cell's size.", "The study in r²SCAN has these doubts, which the hybrid hasn't tested. With the Fermi level at the conduction-band bottom, Se on S's site and a distant vacancy of Se together cost 0.5 eV less, so there this vacancy may turn into such a pair.", "The charge −1 is stable by only 0.08 eV, which is within this method's error, so it may not be stable at all."]}, "run_times": {"this_property": ["Our DFT code, r²SCAN DFPT permittivity and Born charges with their ground state (8 atoms, 98 k-points, 392-point k-mesh for the density and further k-points of its own for the field's response): 23 s on 16 vCPUs (AMD EPYC).", "Our DFT code, RPA@r²SCAN dielectric matrix at one q-point with its ground state (8 atoms, 4 k-points, 679 empty bands, 150 eV screening cutoff): 6 s on 16 vCPUs (AMD EPYC).", "Our DFT code, DD-RSH-CAM single point (8 atoms, 100 k-points): 17 min on 16 vCPUs (Intel Xeon).", "Our DFT code, r²SCAN single point (8 atoms, 100 k-points): 6 s on 4 vCPUs (AMD EPYC).", "Our DFT code, HSE06 single point (8 atoms, 100 k-points): 10 min on 16 vCPUs (AMD EPYC).", "Our DFT code, r²SCAN single point with band energies (8 atoms, 128 k-points, bands at 4 k-points): 7 s on 4 vCPUs (Intel Xeon 6975P-C).", "Our DFT code, r²SCAN DFPT Γ-point phonons, permittivity and Born charges with their ground state (8 atoms, 98 k-points, 392-point k-mesh for the density and further k-points of its own for the field's response): 34 s on 16 vCPUs (AMD EPYC).", "pydefect, finite-size charge corrections, 20 runs: 2 to 3 s each on 4 vCPUs (AMD EPYC), summing to 50 s.", "Its runs, timed or not, include those on the perfect crystal, and the semilocal search for the defect's structures."]}}